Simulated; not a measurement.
{"formula": "Dy2O3", "space_group": "C2/m", "property": "surface energy and band edges", "of": {"face": "(1 0 0)", "termination": "half a plane of O, with DyO at 0.42 Å beneath it as cut"}, "method": {"name": "r²SCAN on a slab, with HSE06 for the band edges that are marked so", "program": "our DFT code", "known_error": "In our tests on ten faces, ionisation energies were on average 0.4 eV off in HSE06 and 0.8 in r²SCAN, and up to 1.1 and 1.7 too low (MgO), and seven faces' affinities 0.3 and 0.4 eV off on average, and up to 0.9 and 1.2; the surface energy is untested."}, "notes": ["The band edges are the crystal's own, and leave out the face's states in the gap.", "The cut leaves half of one plane on each side, and a face that ends in a whole plane can have very different values.", "The cut breaks 23.4 Dy–O (2.25 to 2.71 Å) bonds per nm², for the two new faces together.", "The band edges leave out the 4f levels of Dy, which may really lie in the gap and set the ionisation energy or the affinity.", "The slab is bare and stoichiometric. A learned potential (PET-OMat) chose its cut and starting positions, from which r²SCAN relaxed it, with its middle held. A reconstruction may have been missed.", "The remaining notes are on the crystal's structure and ground state.", "Dy is calculated as trivalent, with its 4f electrons held in the core, so their moment and levels are left out. Its PAW file is pslibrary's, regenerated with an added f projector that was set by agreement with VASP.", "The gap in r²SCAN is usually too narrow, but the 4f levels that are left out, above all Pr's and Tb's, can really lie inside a wide gap, and make the real one narrower still."], "caution": "Some of these results are doubtful; see the notes after them.", "values": {"surface_energy_J_per_m2": 1.3, "ionisation_energy_eV": 6.56, "electron_affinity_eV": 2.0, "ionisation_energy_hse06_eV": 7.26, "electron_affinity_hse06_eV": 1.7, "gap_at_face_eV": 4.17, "filled_surface_states_above_valence_top_eV": 0.39, "tensile_surface_stress_averaged_over_directions_N_per_m": -0.3, "outer_atoms_move_out_from_slab_middle_A": {"O": -0.34}}, "structure": {"cell": {"a": 13.91, "b": 3.486, "c": 8.596, "beta": 100.07}, "sites": [["Dy", "4i", 0.135, 0, 0.487], ["Dy", "4i", 0.1907, 0, 0.1373], ["Dy", "4i", 0.4669, 0, 0.1869], ["O", "2a", 0, 0, 0], ["O", "4i", 0.0287, 0, 0.6564], ["O", "4i", 0.2941, 0, 0.3764], ["O", "4i", 0.3251, 0, 0.0299], ["O", "4i", 0.3721, 0, 0.7175]], "relaxed_in": "r²SCAN", "starting_structure": "a calculated one from the Open Quantum Materials Database", "slab": {"atoms": 90, "thickness_A": 20.5, "surface_cell": {"a": 6.97, "b": 8.6, "gamma": 90.0}}}, "ground_state": {"method": "r²SCAN", "program": "our DFT code", "energy_above_hull_meV_per_atom": 27, "magnetic_order_without_4f_moments": "none"}, "notes_on_the_results": {"notes": ["Relaxing forms new Dy–O bonds of 2.39 Å in place of severed ones.", "It moves O atoms by up to 1.0 Å, so the values are of a face that has rearranged, and may no longer end as it was cut.", "Another cut of this face gives 1.35 J/m², as the mean of its two sides.", "The remaining notes are on the crystal's structure and ground state.", "The crystal lies 27 meV per atom above another structure of this formula, one from the Materials Project in space group Ia-3."]}, "run_times": {"this_property": ["The learned potential PET-OMat, first guess at the structure, which DFT may not use (15 atoms): 13 s on 4 vCPUs (AMD EPYC).", "The learned potential PET-OMat, screening and relaxations of candidate slabs, 3 runs (at most 128 atoms): from 46 s (1 face) to 7.8 min (15 faces) on 16 vCPUs, summing to 10 min.", "Our DFT code, r²SCAN relaxation in a fixed cell (30 atoms, 10 k-points, cell with vacuum, 5 steps): 37 s on 4 vCPUs (Intel Xeon 6975P-C).", "Our DFT code, r²SCAN relaxation in a fixed cell, 7 runs (cell with vacuum): from 20 s (30 atoms, 10 k-points, 6 steps) to 1.7 min (135 atoms, 4 k-points, 6 steps) on 16 vCPUs (AMD EPYC), summing to 4.7 min.", "Our DFT code, r²SCAN single point, 7 runs: from 4 s (15 atoms, 60 k-points) to 52 s (30 atoms, 18 k-points, cell with vacuum) on 4 vCPUs, summing to 2.8 min.", "Our DFT code, r²SCAN single point, 10 runs: from 7 s (30 atoms, 36 k-points) to 54 s (135 atoms, 6 k-points, cell with vacuum) on 16 vCPUs (AMD EPYC), summing to 3.9 min.", "Our DFT code, r²SCAN single point with band energies, 4 runs (cell with vacuum): from 30 s (45 atoms, 18 k-points, bands at 28 k-points) to 2.5 min (135 atoms, 6 k-points, bands at 17 k-points) on 16 vCPUs (AMD EPYC), summing to 4.7 min.", "Our DFT code, r²SCAN single point with band energies, 2 runs (15 atoms, 36 k-points, bands at 1 k-point): 4 to 5 s each on 4 vCPUs (AMD EPYC).", "Our DFT code, HSE06 single point with band energies (15 atoms, 36 k-points, bands at 4 k-points): 81 s on 16 vCPUs (AMD EPYC).", "Our DFT code, HSE06 single point, 4 runs (cell with vacuum): from 4.4 min (30 atoms, 8 k-points) to 51 min (60 atoms, 4 k-points) on 16 vCPUs (AMD EPYC), summing to 1.8 h.", "Together these used 36 vCPU-hours.", "These runs were for 4 cuts of its faces together."]}}